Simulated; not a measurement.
{"formula": "BiMg2FeO6", "space_group": "R3", "property": "piezoelectric response", "method": {"name": "r²SCAN+U (U = 2.5 eV on Fe), from the Berry phases and stresses of strained cells, the Born charges and the vibrations at Γ, at 0 K, with those charges from Berry phases, and with the electronic permittivity in HSE06, in its magnetic order and averaged over that order's domains", "program": "dft", "known_error": "In our tests of r²SCAN on three crystals like wurtzite, d₃₃ was 2 to 20% from the measured one, and a soft crystal's coefficients, or those whose electrons' and atoms' parts largely cancel, can be much further off; none of those tests was on a magnet."}, "notes": ["The coefficients are the independent ones of one structural domain, in Voigt's notation, with x along a and y in the plane of a and b. e is for a held strain, and d for a free crystal. Both change sign in the inverted crystal.", "The values leave out spin–orbit coupling.", "The remaining notes are on the crystal's structure and ground state.", "In our tests on oxides, the gap in r²SCAN with a U missed measured ones by 0.5 eV on average, and was about as often too wide as too narrow.", "r²SCAN+U can choose the wrong magnetic order, or give one to a crystal that really has none."], "caution": "Some of these results are doubtful; see the notes after them.", "structure": {"cell": {"a": 5.235, "c": 14.054}, "sites": [["Bi", "3a", 0, 0, 0], ["Mg", "3a", 0, 0, 0.2082], ["Mg", "3a", 0, 0, 0.7088], ["Fe", "3a", 0, 0, 0.4973], ["O", "9b", 0.0091, 0.6986, 0.1042], ["O", "9b", 0.0391, 0.3707, 0.2687]], "relaxed_in": "r²SCAN+U (U = 2.5 eV on Fe)", "starting_structure": "a calculated one from the Alexandria database"}, "values": {"largest_longitudinal_e_C_per_m2": 0.37, "largest_longitudinal_d_pC_per_N": 2.6, "largest_shear_d_pC_per_N": 5.6, "size_of_hydrostatic_d_pC_per_N": 1.1, "largest_longitudinal_g_mV_m_per_N": 20.1, "largest_thickness_coupling_k2_percent": 0.4, "largest_shear_thickness_coupling_k2_percent": 2.1, "largest_clamped_film_e31f_C_per_m2": 0.53, "largest_harvesting_figure_GPa": 2.1, "e_C_per_m2": {"e11": 0.12, "e14": 0.02, "e15": -0.38, "e22": -0.24, "e31": 0.27, "e33": 0.02}, "d_pC_per_N": {"d11": 0.5, "d14": 0.0, "d15": -4.6, "d22": -1.5, "d31": 0.8, "d33": -0.5}, "elastic_constants_GPa": {"C11": 285, "C12": 116, "C13": 96.9, "C33": 258, "C44": 84.4, "C14": 5.1, "C15": -6.6}}, "ground_state": {"method": "r²SCAN+U", "program": "dft", "energy_above_hull_meV_per_atom": 21, "magnetic_order": "antiferromagnetic"}, "notes_on_the_results": {"notes": ["Perturbation theory here doesn't take r²SCAN with spin, so the electronic permittivity, on which k² and g rest in part, is HSE06's. The field's k-mesh was a little too coarse. So HSE06's response is corrected by half of the change that PBEsol+U shows from that mesh to a converged one, since HSE06's electronic permittivity changed by about that share in our tests. Uncorrected, the mean electronic permittivity is 4.70. In our tests HSE06's electronic permittivity was 5% below the measured one in MnO, and 7 to 25% below PBEsol+U's in four oxides.", "The longitudinal e is largest in size along (x, y, z) = (0.14, 0.92, 0.38), at −0.37 C/m². Of that, +0.02 comes from the electrons with the atoms held, and −0.39 from the atoms' shifts, to which the vibration at 272 cm⁻¹ (67% O, 17% Fe and 13% Mg, by kinetic energy) gives −0.25.", "A plate's most nearly longitudinal thickness vibration has a coupling k² of up to 0.4%, with the plate's normal along (x, y, z) = (0.13, 0.92, 0.38). Along it, the static permittivity with the cell held is 14.1, and the stiffness against stretching is 277 GPa. A shear thickness vibration's k² is up to 2.1%, with the normal along (x, y, z) = (0.65, 0.76, 0.01). Its motion is along (x, y, z) = (−0.45, 0.34, 0.82), with an e of 0.46 C/m² in size and a stiffness at zero field of 83.4 GPa. The static permittivity along that normal is 13.7.", "In a film that its substrate holds in the plane, the transverse coefficient e₃₁,f, which is the charge on its faces for a stretch in the plane, is up to 0.53 C/m² in size, with the film's normal along (x, y, z) = (0.32, 0.71, 0.62). With that normal, e₃₁,f is +0.53 C/m² for a stretch along (x, y, z) = (0.83, 0.11, −0.55), against +0.31 for one across that. Of the +0.53, +0.09 comes from the electrons with the atoms held, and +0.44 from the atoms' shifts. The harvesting figure e₃₁,f²/ε is up to 2.1 GPa, with the normal along (x, y, z) = (0.29, 0.76, 0.58), where e₃₁,f is 0.52 C/m² in size and the film's relative permittivity is 14.7.", "In size, the largest longitudinal d is 2.6 pC/N, along (x, y, z) = (0.10, 0.89, 0.44). The largest voltage coefficient g of a plate with electrodes on its faces, which is d over the free crystal's permittivity, both along its normal, is 20.1 mV m/N, along (x, y, z) = (0.10, 0.91, 0.41). The largest shear coefficient of any cut is 5.6 pC/N in size, with the field along (x, y, z) = (0.59, 0.81, 0.00), and the shear in a plane that contains the field. The hydrostatic coefficient, which is the polarisation that an equal pressure on all sides gives, is 1.1 pC/N in size. For a field along the polar axis, in whichever sense gives the larger result, the least of the three principal strain coefficients is −0.5 pC/N. That is no further from zero than its error of 0.8 pC/N, so its sign isn't settled.", "For comparison, the crystal was relaxed again and calculated wholly in PBEsol, with a U of 3.5 eV on Fe. Its volume there is 0.4% larger. Its gap on the k-mesh is then 1.09 eV. That gives a largest longitudinal e of 0.38 C/m² and d of 3.0 pC/N. That relaxation, and any run in PBEsol with phonons or Berry phases, count in this record's times, but not in its values."]}, "run_times": {"this_property": ["r²SCAN+U finite-difference Γ-point phonons with their ground state (20 atoms, 72 k-points, spin-polarised): 11 min on 16 vCPUs (Intel Xeon).", "r²SCAN+U single point with Berry-phase polarisation, 74 runs (20 atoms, spin-polarised): from 16 s (210 k-points) to 72 s (144 k-points) on 16 vCPUs, summing to 49 min.", "HSE06 single point (20 atoms, 24 k-points, spin-polarised): 58 s on 16 vCPUs (AMD EPYC).", "HSE06 DFPT permittivity and Born charges with their ground state (20 atoms, 24 k-points, spin-polarised): 20 min on 32 vCPUs (AMD EPYC).", "PBEsol+U single point, 2 runs (20 atoms, spin-polarised): 20 s (48 k-points) and 64 s (168 k-points) on 4 vCPUs (Intel Xeon 6975P-C).", "PBEsol+U single point with band energies, 2 runs (20 atoms, 168 k-points, spin-polarised): 2.0 min (bands at 29 k-points) and 2.5 min (bands at 154 k-points) on 4 vCPUs (Intel Xeon).", "PBEsol+U DFPT permittivity and Born charges with their ground state (20 atoms, 24 k-points, spin-polarised): 3.0 min on 16 vCPUs (AMD EPYC).", "PBEsol+U DFPT permittivity and Born charges with their ground state (20 atoms, 96 k-points, 384-point k-mesh for the field's response in a reduced basis, spin-polarised): 3.6 min on one H100 GPU.", "PBEsol+U relaxation (20 atoms, 48 k-points, spin-polarised, 6 steps): 17 s on 16 vCPUs (AMD EPYC).", "PBEsol+U single point (20 atoms, 168 k-points, spin-polarised): 33 s on 16 vCPUs (AMD EPYC).", "PBEsol+U single point with band energies, 2 runs (20 atoms, 168 k-points, spin-polarised): 31 s (bands at 29 k-points) and 49 s (bands at 154 k-points) on 16 vCPUs (AMD EPYC).", "PBEsol+U DFPT Γ-point phonons, permittivity and Born charges with their ground state (20 atoms, 96 k-points, further k-points of its own for the field's response, spin-polarised): 8.5 min on 16 vCPUs (Intel Xeon).", "PBEsol+U single point with Berry-phase polarisation, 13 runs (20 atoms, 210 k-points, spin-polarised): 19 to 69 s each on 16 vCPUs, summing to 9.0 min.", "Together these used 34 vCPU-hours and 3.6 min of an H100."]}}